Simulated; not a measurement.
{"defect": "a vacancy of O", "passivant": "S", "place": "0.8 Å into the amorphous Al₂O₃ from interface 1, the Ga face, (0001), of GaN under Al₂O₃", "stack": "Al₂O₃ on GaN(0001)", "series": ["the passivants of one O vacancy (at O157, a vacancy of O) in a stack of Al₂O₃ on GaN(0001), by the passivant"], "model": "The clean cell has 285 atoms and is 11.5 × 11.5 Å in the plane. It repeats 13 Å of GaN and 11 Å of amorphous Al₂O₃, with no vacuum. The cell is a periodic stack of 13 Å of GaN(0001), at its own r²SCAN lattice in the plane, and 11 Å of amorphous Al₂O₃, of about 3.2 g/cm³. The channel's two faces have 14 Ga–O, 12 N–Al, 3 N–H and 1 Ga–H bonds. The film has just enough oxygen to close every shell. The learned potentials NEP89 and PET-MAD melted the film and cooled it over about 110 ps, with restraints that kept the faces' chosen bonds, the layers and a small dipole, and hindered its crystallising. It was chosen from several such quenches for a clean gap and a weak field in the channel, in r²SCAN. r²SCAN made and undid 24 defects in it, to let it settle, and relaxed its atoms and its period. A real interface has many local structures, and this is only one model. The disorder of so small a cell leaves a built-in field of about 0.9 V/nm in the film, in HSE06, which shifts its levels with depth. The Al₂O₃ has partly ordered, following the crystal, with its O in five planes, so it is no true glass, though its band edges are taken as the glass's.", "method": "Plane-wave PAW DFT in our DFT code, with waves that fade out about a cutoff of 510 eV and end at 561, the one k-point (¼, ¼, ¼) and 0.01 eV of Gaussian smearing. The meta-GGA r²SCAN and the screened hybrid HSE06 each relaxed all the atoms, at a fixed lattice. The learned potential PET-MAD, which knows no charge, relaxed 50 starts of the bare defect and 48 with the passivant, and proposed their forms. Rough neutral single points, and then the relaxed states' orbitals, suggested which charges could be stable with the Fermi level between about -0.5 and 4.8 eV on HSE06's scale below. No charge past ±4 was tried, nor past ±2 in a cell that differs from the clean one only by an O atom or an added H. This case is an exception, as its search went on to +6. r²SCAN relaxed the likeliest forms, and any that were built by rule, with the charge +2, +1 or 0 when bare and +6, +4, +3, +2, +1 or 0 with the passivant. In each charge that the bare defect or the passivated one held, it also relaxed any new form among the lowest two that another learned potential found from those forms and 32 or more distortions. For the bare and the passivated defect that search had two rounds, whose starts and forms are counted together, repeats included. The second had more and other distortions, and handed up to twice as many forms to r²SCAN. There were also starts with the guest bonded to nearby O atoms, as nitrite, sulfite or selenite, and with any H of its own as a proton beside it. In the end, in the model of the images, one Gaussian and its dipole were replaced, unless that gave a lower energy, by three Gaussian charges of either sign, at the defect's centre and 4 Å above and below it, which add up to its own and are fitted to the far atoms' potential. The forms were then ranked again. HSE06 relaxed the lowest of them, and further starts. Each charge's lowest state was then solved again with a free spin and a search for lower electronic states. A charge counts only if it stays at the defect, and its periodic images are removed by this study's own solution of Komsa and Pasquarello's model for layered dielectrics. The single points are only of the charges that HSE06 holds. So small a cell can't show a shallow level. A layer's band edges are calculated apart, in the same functional on a k-mesh, and lined up by the potential at its inner atoms. They are the bulk material's, and lack a thin layer's confinement, though a monolayer's are those of the lone sheet. A crystal's have r²SCAN's shift from spin–orbit coupling, which nothing else has, and a glass's lie in the tails of its bands. No energy has vibrations or temperature.", "known_errors": "Against 10 measured activation energies of H₂'s reaction with dangling bonds and of the H's loss, with zero-point terms, HSE06 was 0.35 eV off on average (16% of their size). That missed our marks, but beat predicting no change between like cases. The others' mean misses were: HISS 0.36 eV (17%), r²SCAN 0.39 eV (18%). At the Si and Ge of a channel, its barriers counted from H₂ in the gas were on average 0.33 eV too low (21%), and its energies to free an H atom 0.48 eV too high (18%). Some of the measured barriers count from H₂ dissolved in the oxide, which could move that first error by 0.1 eV (6%) either way. Those are all in Si, SiGe, SiC or SiO₂, and no other material's, passivant's or step's energy was checked. r²SCAN's anharmonic X–H stretches were on average 2.6% from 12 measured ones, some of them on free surfaces. That failed our check, as it did no better between like cases than predicting no change. Against 10 measured levels of dangling bonds at Si and SiC under SiO₂, HSE06 was 0.58 eV off on average (28% of the gap). That failed our check, as it did no better between like cases than predicting no change. On Si its +1/0 levels were on average 0.31 eV too low (28%), and its 0/−1 levels 0.13 eV too high (12%). On SiC those of a C adatom over a second-layer C, which may not be the measured centre, were 2.01 eV too high (62%). On the hollow site, which was tried afterwards, its +1/0 level was 0.43 eV too low (13%), and its 0/−1 level 0.92 eV too high (28%). Against 46 measured levels of main-group defects in bulk crystals, placed in the middle of such stacks' channels, HSE06 gave a value for 43, and was 0.13 eV off on average (7% of the gap). That missed our marks, but beat predicting no change between like cases. Against 24 measured levels of transition metals placed likewise, HSE06 was 0.18 eV off on average (13% of the gap). That passed our check. Against 9 measured levels in insulators, which are less surely assigned, HSE06 gave a value for 7, and was 0.54 eV off on average (8% of the insulator's calculated gap), mostly too low. That missed our marks, but beat predicting no change between like cases. Against 36 measured valence offsets at insulators, HSE06 was 0.73 eV off on average (36% of their size), mostly too low. That missed our marks, but beat predicting no change between like cases. HSE06's isotropic hyperfine couplings were a median of 22% from 9 measured ones. That missed our marks, but beat predicting no change between like cases. This stack's HSE06 barrier for holes from GaN into amorphous Al₂O₃, at its (0001) face, is 0.65 eV (60%) under the median of 5 laboratories' measurements, which span 1.4 eV. This stack's HSE06 barrier for holes from GaN into amorphous Al₂O₃, at its (000-1) face, is 0.56 eV (28%) under one laboratory's measurement. This stack's HSE06 barrier for electrons from GaN into amorphous Al₂O₃, at its (0001) face, is 0.40 eV (18%) under one laboratory's measurement. A 4×4 k-mesh moved r²SCAN's formation energies of seven defects by up to 0.03 eV (about 1%) in a stack on Si that is 12 Å wide, and a Si vacancy's by 0.18 eV (about 5%) in one of 11 Å. The search for forms had one round unless the method says two, and it can miss a lower one, above all in a glass. After one round, a harder search put some charge over 0.1 eV lower in r²SCAN in 18 of 70 random defects, by 0.55 eV on average (19% of those formation energies) and up to 1.3. After two, a third round did so in 8 of 50 others, by 0.47 eV on average (23% of those formation energies) and up to 1.0. A state with fewer than two unpaired electrons had our DFT code's light search for lower electronic states, and its standard one lowered none of 180 such states. In 139 defects, VASP's r²SCAN levels on the same structures differed by 0.02 eV on average (0.8% of the first layer's HSE06 gap). In 73 cases drawn at random, a wider search from another seed found a passivated form over 0.1 eV lower in r²SCAN for 21, by up to 3.44 eV (74% of its binding energy). In 69 cases, VASP's r²SCAN binding energy on the same structures differed by 0.03 eV on average (0.5%).", "notes": ["In HSE06's charge +6 the passivant has left the vacancy's neighbours, and bonds only to O206, O278 and O177. The vacancy has itself moved or spread, so that charge's energies and levels include a rearrangement, which the bare defect's may lack. ", "In HSE06's charge +5 the passivated vacancy has moved or spread, by the test that the bare one has. Such a charge's energies and levels include that rearrangement.", "Bare: No vacancy was annealed. An ionic glass can close up around an ionised one, so charge +2 may reach lower forms, which would raise its levels. In two bulk cells of amorphous IGZO, anneals gained 0.5 to 0.9 eV, though much of that may have been the glass's own ageing.", "Bare: The defect may have further levels in its own layer's wider gap, since a charge whose orbital lies in the bands of GaN can't be kept on it here.", "With the passivant: In HSE06 these atoms have left their sites in the clean stack, by up to 1.9 Å: in charge +6 and +5, O177, O206 and Al214; in charge +4, +3 and +2, O177 and O206. The energies and levels of such a charge include that rearrangement.", "With the passivant: The defect may have further levels in its own layer's wider gap, since a charge whose orbital lies in the bands of GaN can't be kept on it here.", "With the passivant: A level within about 1 eV of an edge of amorphous Al₂O₃ may be that of a carrier which the glass traps by itself, beside the defect.", "With the passivant: At a level outside the gap of GaN, one of the two charges would in time give its carrier to those bands. It stays at the defect here, since this thin cell's gap is wider or its own atoms hold it."], "conventions": "Edges, levels and orbitals count from each functional's own valence edge of GaN, where that layer comes nearest to the bare defect. A built-in field makes that edge vary with depth, which moves any energy that changes the charge. A binding energy is what it takes to remove the passivant, and a reaction energy is negative where passivation gives energy off. A solid element has its r²SCAN structure, a dense k-mesh, and no spin unless it's Cr, Mn, Fe, Co or Ni. An energy at an edge or at mid-gap has the Fermi level there in GaN, and each defect in its lowest held charge. Atoms keep their numbers in the clean stack, added ones follow those, and z runs across the layers. Each near atom is at its periodic image nearest the defect, so a bond may cross the cell's edge. An IAO charge is an atom's charge in our DFT code's intrinsic atomic orbitals.", "band_edges_eV": {"HSE06": {"GaN": {"valence": 0.0, "conduction": 3.21}, "amorphous Al₂O₃": {"valence": -0.51, "conduction": 4.93}}, "HISS": {"GaN": {"valence": 0.0, "conduction": 4.06}, "amorphous Al₂O₃": {"valence": -0.75, "conduction": 5.76}}, "TASK": {"GaN": {"valence": 0.0, "conduction": 3.11}, "amorphous Al₂O₃": {"valence": -0.36, "conduction": 5.76}}, "r²SCAN": {"GaN": {"valence": 0.0, "conduction": 2.36}, "amorphous Al₂O₃": {"valence": -0.24, "conduction": 4.14}}, "G₀W₀ from HSE06, in the bulk crystal, on HSE06's scale, with no like correction to the defect's levels": {"known_error": "G₀W₀'s edges aren't shown to be better than the hybrids'. It has no vertex terms or vibrations, its gap of Si is 1.41 eV, or 26% over the 1.12 measured at room temperature, and a start from r²SCAN made seven crystals' gaps 6 to 15% narrower.", "GaN": {"valence": -0.8, "conduction": 3.11}}}, "binding_energy_eV": {"against a free S atom": {"with both in charge +2": {"HSE06": 1.86, "HISS": 1.89, "r²SCAN": 1.93}, "with both in charge +1": {"HSE06": 2.76, "HISS": 2.76, "r²SCAN": 3.06}, "with both in charge 0": {"HSE06": 4.5, "HISS": 4.62, "r²SCAN": 4.71}, "at the valence edge": {"HSE06": 1.86, "r²SCAN": 1.93}, "at mid-gap": {"HSE06": 3.68, "HISS": 3.77, "r²SCAN": 4.21}, "at the conduction edge": {"HSE06": 4.5, "HISS": 4.62, "r²SCAN": 4.71}}}, "reaction_energy_at_mid-gap_eV": {"exchanging atoms with orthorhombic S₈": {"HSE06": -0.83, "HISS": -1.07, "r²SCAN": -1.27}, "from H₂S, giving off H₂": {"HSE06": -0.41, "HISS": -0.58, "r²SCAN": -0.98}}, "effect on the gap of GaN": {"bare, it has a deep level in the gap; with the passivant, it has a deep level in the gap": ["HSE06", "r²SCAN"], "bare, it has a deep level in the gap; with the passivant, it has a deep level in the gap, but in charge +6 the passivant has left the vacancy": ["HISS"], "bare, it has a deep level in the gap; with the passivant, it is neutral across the gap": ["TASK"]}, "lowest_held_charges_as_the_Fermi_level_rises_through_that_gap": {"bare": {"HSE06": ["+2", "0"], "HISS": ["+2", "0"], "TASK": ["+2", "0"], "r²SCAN": ["+2", "0"]}, "passivated": {"HSE06": ["+2", "0"], "HISS": ["+6", "+2", "0"], "TASK": ["0"], "r²SCAN": ["+2", "0"]}}, "charge_transition_levels_eV": {"bare": {"+2/+1, which are never the lowest together in HSE06": {"HSE06": 2.22, "HISS": 2.62, "TASK": 1.86, "r²SCAN": 1.58}, "+2/0": {"HSE06": 2.02, "HISS": 2.45, "TASK": 1.62, "r²SCAN": 1.43}, "+1/0, which are never the lowest together in HSE06": {"HSE06": 1.81, "HISS": 2.28, "TASK": 1.37, "r²SCAN": 1.28}}, "passivated": {"+6/+5, which are never the lowest together in HSE06": {"TASK": 0.0}, "+6/+2": {"HSE06": -0.1, "HISS": 0.31, "TASK": -0.82}, "+4/+3, which are never the lowest together in HSE06": {"HSE06": 0.07, "HISS": 0.6, "TASK": -1.01}, "+3/+2, which are never the lowest together in HSE06": {"HSE06": -0.58, "HISS": -0.32, "TASK": -1.07}, "+2/+1, which are never the lowest together in HSE06": {"HSE06": 1.32, "HISS": 1.75, "TASK": 0.39, "r²SCAN": 0.45}, "+2/0": {"HSE06": 0.7, "HISS": 1.09, "TASK": -0.13, "r²SCAN": 0.04}, "+1/0, which are never the lowest together in HSE06": {"HSE06": 0.08, "HISS": 0.43, "TASK": -0.64, "r²SCAN": -0.37}}}, "agreement_of_the_functionals": {"spread_of_the_binding_energy_at_mid-gap": "0.53 eV, or 14% of HSE06's binding energy", "all_give_the_reaction_with_the_elements_one_sign": true}, "bare_at_mid-gap_in_HSE06": [{"charge": "+2", "net_spin_moment_mu_B": 0, "atoms": [{"atom": "Al214", "bonds_angstrom": {"O206": 1.761, "O177": 1.767, "O156": 1.781, "O161": 1.812}, "bond_angles_degrees": [89.7, 100.7, 103.4, 114.2, 121.6, 126.7], "iao_charge": 1.32, "iao_charge_in_the_clean_stack": 1.34}, {"atom": "Ga142", "bonds_angstrom": {"N129": 1.866, "N128": 1.869, "N124": 1.869}, "bond_angles_degrees": [115.3, 118.7, 119.7], "iao_charge": 0.95, "iao_charge_in_the_clean_stack": 0.93}, {"atom": "Al200", "bonds_angstrom": {"O278": 1.693, "O162": 1.742, "O161": 1.798, "O232": 1.841}, "bond_angles_degrees": [96.0, 96.1, 107.9, 111.3, 121.5, 126.3], "iao_charge": 1.34, "iao_charge_in_the_clean_stack": 1.29}, {"atom": "O161", "bonds_angstrom": {"Al200": 1.798, "Al214": 1.812, "Ga146": 2.047}, "bond_angles_degrees": [108.8, 118.2, 132.6], "iao_charge": -0.85, "iao_charge_in_the_clean_stack": -0.83}, {"atom": "Al211", "bonds_angstrom": {"O165": 1.712, "O164": 1.752, "O267": 1.776, "O232": 1.863}, "bond_angles_degrees": [94.4, 100.1, 103.4, 103.9, 112.9, 135.5], "iao_charge": 1.31, "iao_charge_in_the_clean_stack": 1.3}, {"atom": "O177", "bonds_angstrom": {"Al214": 1.767, "Al255": 1.867, "Al174": 2.076}, "bond_angles_degrees": [91.6, 131.1, 131.7], "iao_charge": -0.88, "iao_charge_in_the_clean_stack": -0.92}, {"atom": "Al228", "bonds_angstrom": {"O171": 1.747, "O158": 1.82, "O155": 1.898, "O162": 1.909, "O212": 2.102}, "iao_charge": 1.32, "iao_charge_in_the_clean_stack": 1.34}, {"atom": "O278", "bonds_angstrom": {"Al200": 1.693, "Al218": 1.712}, "bond_angles_degrees": [136.8], "iao_charge": -0.92, "iao_charge_in_the_clean_stack": -0.91}], "distances_across_the_defect_angstrom": {"Al214–Al200": 2.94, "Al214–Ga142": 3.56, "Ga142–Al200": 3.98}, "new_bonds_angstrom": {"O155–Al228": 1.9, "O161–Al214": 1.81, "Al174–O177": 2.08, "O181–Al209": 2.25, "O212–Al228": 2.1, "O217–Al276": 1.88}, "broken_bonds_angstrom": {"O161–Al211": 3.23, "O177–Al200": 2.98, "Al228–O278": 2.44}, "largest_move_of_a_host_atom_angstrom": {"within 5 Å": 1.15, "beyond": 0.44}, "included_correction_for_periodic_images_eV": 0.49}], "passivated_in_HSE06": [{"charge": "+6", "net_spin_moment_mu_B": 0, "atoms": [{"atom": "S286", "bonds_angstrom": {"O206": 1.478, "O278": 1.529, "O177": 1.572}, "bond_angles_degrees": [101.5, 103.2, 105.1], "iao_charge": 1.75}, {"atom": "Al174", "bonds_angstrom": {"O217": 1.712, "O169": 1.717, "O207": 1.762, "O177": 1.896}, "bond_angles_degrees": [96.5, 97.7, 102.3, 112.1, 114.2, 129.9], "iao_charge": 1.35, "iao_charge_in_the_clean_stack": 1.34}, {"atom": "O206", "bonds_angstrom": {"S286": 1.478, "Al276": 1.901}, "bond_angles_degrees": [126.2], "iao_charge": -0.79, "iao_charge_in_the_clean_stack": -0.89}, {"atom": "O177", "bonds_angstrom": {"S286": 1.572, "Al174": 1.896, "Al214": 2.15}, "bond_angles_degrees": [106.2, 113.9, 117.6], "iao_charge": -0.77, "iao_charge_in_the_clean_stack": -0.92}, {"atom": "Al200", "bonds_angstrom": {"O162": 1.706, "O232": 1.759, "O161": 1.761, "O278": 1.801}, "bond_angles_degrees": [89.9, 97.1, 105.2, 107.3, 118.6, 135.1], "iao_charge": 1.34, "iao_charge_in_the_clean_stack": 1.29}, {"atom": "Al255", "bonds_angstrom": {"O246": 1.738, "O175": 1.772, "O185": 1.772, "O232": 1.898}, "bond_angles_degrees": [83.9, 103.7, 107.0, 109.1, 113.2, 130.1], "iao_charge": 1.39, "iao_charge_in_the_clean_stack": 1.32}, {"atom": "Al203", "bonds_angstrom": {"O250": 1.772, "O260": 1.819, "O268": 1.828, "O237": 1.831}, "bond_angles_degrees": [83.8, 93.6, 109.8, 112.3, 123.8, 137.6], "iao_charge": 1.38, "iao_charge_in_the_clean_stack": 1.33}, {"atom": "O233", "bonds_angstrom": {"Al262": 1.765, "Al209": 1.77, "Al189": 1.885}, "bond_angles_degrees": [97.8, 99.9, 137.1], "iao_charge": -0.89, "iao_charge_in_the_clean_stack": -0.88}], "new_bonds_angstrom": {"O152–Al214": 2.02, "O153–Al214": 1.82, "O155–Al228": 1.79, "Al174–O177": 1.9, "O177–S286": 1.57, "O181–Al209": 1.9, "O206–S286": 1.48, "O212–Al228": 2.04, "Al213–O225": 1.96, "Al214–O238": 1.75, "O215–Al218": 1.86, "O217–Al276": 1.86, "Al241–O270": 2.19, "O278–S286": 1.53}, "broken_bonds_angstrom": {"Al174–O206": 2.96, "O177–Al200": 3.77, "O177–Al255": 3.81, "Al203–O233": 2.61, "O206–Al214": 3.49, "Al218–O278": 2.82, "Al228–O278": 3.37, "O237–Al240": 2.59, "O238–Al279": 2.81}, "largest_move_of_a_host_atom_angstrom": {"within 5 Å": 1.95, "beyond": 0.7}, "included_correction_for_periodic_images_eV": 4.16}, {"charge": "+5", "net_spin_moment_mu_B": 1, "atoms": [{"atom": "S286", "bonds_angstrom": {"O206": 1.472, "O278": 1.526}, "bond_angles_degrees": [105.1], "iao_charge": 1.37}, {"atom": "Al174", "bonds_angstrom": {"O217": 1.736, "O177": 1.737, "O169": 1.755, "O207": 1.783}, "bond_angles_degrees": [94.7, 96.6, 108.4, 108.6, 118.9, 128.7], "iao_charge": 1.34, "iao_charge_in_the_clean_stack": 1.34}, {"atom": "O206", "bonds_angstrom": {"S286": 1.472, "Al276": 1.87}, "bond_angles_degrees": [133.5], "iao_charge": -0.72, "iao_charge_in_the_clean_stack": -0.89}, {"atom": "O177", "bonds_angstrom": {"Al174": 1.737, "Al214": 1.739}, "bond_angles_degrees": [120.3], "iao_charge": -0.93, "iao_charge_in_the_clean_stack": -0.92}, {"atom": "Al200", "bonds_angstrom": {"O162": 1.708, "O232": 1.752, "O161": 1.765, "O278": 1.79}, "bond_angles_degrees": [90.0, 98.9, 100.2, 106.3, 120.4, 137.0], "iao_charge": 1.34, "iao_charge_in_the_clean_stack": 1.29}, {"atom": "Al255", "bonds_angstrom": {"O246": 1.732, "O175": 1.777, "O185": 1.783, "O232": 1.896}, "bond_angles_degrees": [83.3, 104.2, 104.9, 108.0, 112.6, 132.6], "iao_charge": 1.39, "iao_charge_in_the_clean_stack": 1.32}, {"atom": "Al203", "bonds_angstrom": {"O250": 1.773, "O268": 1.817, "O237": 1.822, "O260": 1.824}, "bond_angles_degrees": [83.7, 94.3, 109.5, 113.0, 125.0, 135.4], "iao_charge": 1.38, "iao_charge_in_the_clean_stack": 1.33}, {"atom": "O233", "bonds_angstrom": {"Al262": 1.77, "Al209": 1.773, "Al189": 1.871}, "bond_angles_degrees": [98.8, 99.7, 139.2], "iao_charge": -0.9, "iao_charge_in_the_clean_stack": -0.88}], "new_bonds_angstrom": {"O153–Al214": 1.86, "O155–Al228": 1.79, "Al174–O177": 1.74, "O181–Al209": 1.91, "O206–S286": 1.47, "O212–Al228": 2.05, "Al213–O225": 2.13, "Al214–O238": 1.77, "O215–Al218": 1.86, "O217–Al276": 1.85, "Al241–O270": 2.24, "O278–S286": 1.53}, "broken_bonds_angstrom": {"Al174–O206": 2.91, "O177–Al200": 3.98, "O177–Al255": 3.5, "Al203–O233": 2.69, "O206–Al214": 3.18, "Al218–O278": 2.96, "Al220–O282": 2.35, "Al228–O278": 3.19, "O237–Al240": 2.63, "O238–Al279": 2.64}, "largest_move_of_a_host_atom_angstrom": {"within 5 Å": 1.79, "beyond": 0.59}, "hirshfeld_spins": {"S286": 0.49, "O206": 0.15, "O278": 0.1, "O177": 0.09}, "hyperfine_couplings_MHz": [{"atom": "S286", "isotope": "S-33", "isotropic": 46.3, "principal_values": [-20.6, -14.9, 174.3]}, {"atom": "O206", "isotope": "O-17", "isotropic": -24.6, "principal_values": [-82.8, 3.8, 5.2]}, {"atom": "O177", "isotope": "O-17", "isotropic": -39.1, "principal_values": [-72.1, -22.8, -22.6]}, {"atom": "O278", "isotope": "O-17", "isotropic": -10.3, "principal_values": [-47.6, 7.8, 8.9]}], "localised_orbitals": [{"eV": -1.63, "spin": "up", "filling": 1.0, "share_on_the_near_atoms": 0.67, "largest_shares": {"S286": 0.32, "O206": 0.1, "O177": 0.09, "O278": 0.08}}, {"eV": 0.66, "spin": "down", "filling": 0.0, "share_on_the_near_atoms": 0.94, "largest_shares": {"S286": 0.47, "O206": 0.14, "O278": 0.09, "O177": 0.09}}], "included_correction_for_periodic_images_eV": 2.93}, {"charge": "+4", "net_spin_moment_mu_B": 0, "atoms": [{"atom": "S286", "bonds_angstrom": {"O206": 1.513, "O278": 1.556, "Al214": 2.411, "Ga142": 2.444}, "bond_angles_degrees": [100.3, 101.0, 102.4, 110.2, 110.6, 127.7], "iao_charge": 1.18}, {"atom": "Al174", "bonds_angstrom": {"O217": 1.732, "O177": 1.747, "O169": 1.755, "O207": 1.783}, "bond_angles_degrees": [88.0, 94.4, 107.8, 110.6, 125.3, 130.4], "iao_charge": 1.35, "iao_charge_in_the_clean_stack": 1.34}, {"atom": "O206", "bonds_angstrom": {"S286": 1.513, "Al276": 1.822}, "bond_angles_degrees": [124.5], "iao_charge": -0.8, "iao_charge_in_the_clean_stack": -0.89}, {"atom": "O177", "bonds_angstrom": {"Al174": 1.747, "Al214": 1.775, "Al283": 1.951}, "bond_angles_degrees": [95.1, 101.6, 119.7], "iao_charge": -0.91, "iao_charge_in_the_clean_stack": -0.92}, {"atom": "Al200", "bonds_angstrom": {"O162": 1.718, "O278": 1.748, "O232": 1.756, "O161": 1.759}, "bond_angles_degrees": [91.5, 99.8, 103.2, 106.2, 122.4, 129.4], "iao_charge": 1.34, "iao_charge_in_the_clean_stack": 1.29}, {"atom": "Al255", "bonds_angstrom": {"O246": 1.73, "O175": 1.787, "O185": 1.791, "O232": 1.878}, "bond_angles_degrees": [83.9, 104.1, 105.4, 106.6, 111.5, 133.7], "iao_charge": 1.39, "iao_charge_in_the_clean_stack": 1.32}, {"atom": "Al203", "bonds_angstrom": {"O250": 1.779, "O268": 1.81, "O260": 1.825, "O237": 1.826}, "bond_angles_degrees": [83.7, 94.2, 108.6, 112.4, 125.5, 136.6], "iao_charge": 1.37, "iao_charge_in_the_clean_stack": 1.33}, {"atom": "O233", "bonds_angstrom": {"Al262": 1.771, "Al209": 1.785, "Al189": 1.88}, "bond_angles_degrees": [97.2, 98.8, 141.5], "iao_charge": -0.9, "iao_charge_in_the_clean_stack": -0.88}], "new_bonds_angstrom": {"Ga142–S286": 2.44, "O153–Al214": 1.95, "O155–Al228": 1.79, "Al174–O177": 1.75, "O177–Al283": 1.95, "O181–Al209": 1.99, "O206–S286": 1.51, "Al214–O238": 1.84, "Al214–S286": 2.41, "O215–Al218": 1.86, "O217–Al276": 1.86, "Al241–O270": 2.27, "O278–S286": 1.56}, "broken_bonds_angstrom": {"Al174–O206": 3.09, "O177–Al200": 4.09, "O177–Al255": 3.41, "Al203–O233": 2.67, "O206–Al214": 3.07, "Al218–O278": 3.19, "Al228–O278": 3.47, "O237–Al240": 2.62}, "largest_move_of_a_host_atom_angstrom": {"within 5 Å": 1.83, "beyond": 0.59}, "included_correction_for_periodic_images_eV": 1.92}, {"charge": "+3", "net_spin_moment_mu_B": 1, "atoms": [{"atom": "S286", "bonds_angstrom": {"O206": 1.535, "Al214": 2.413, "Ga142": 2.46, "Al200": 2.513}, "bond_angles_degrees": [95.6, 104.7, 106.7, 111.4, 113.1, 124.1], "iao_charge": 0.63}, {"atom": "O206", "bonds_angstrom": {"S286": 1.535, "Al276": 1.894}, "bond_angles_degrees": [123.7], "iao_charge": -0.64, "iao_charge_in_the_clean_stack": -0.89}, {"atom": "Al174", "bonds_angstrom": {"O217": 1.737, "O169": 1.757, "O177": 1.761, "O207": 1.771}, "bond_angles_degrees": [89.6, 96.5, 106.1, 108.6, 125.3, 129.3], "iao_charge": 1.34, "iao_charge_in_the_clean_stack": 1.34}, {"atom": "O177", "bonds_angstrom": {"Al174": 1.761, "Al214": 1.782, "Al283": 2.055}, "bond_angles_degrees": [92.2, 98.2, 121.1], "iao_charge": -0.91, "iao_charge_in_the_clean_stack": -0.92}, {"atom": "Al200", "bonds_angstrom": {"O278": 1.728, "O162": 1.748, "O161": 1.845, "O232": 1.849, "S286": 2.513}, "iao_charge": 1.25, "iao_charge_in_the_clean_stack": 1.29}, {"atom": "Al255", "bonds_angstrom": {"O246": 1.724, "O175": 1.774, "O185": 1.78, "O232": 1.874}, "bond_angles_degrees": [85.2, 102.0, 104.7, 108.4, 110.3, 135.1], "iao_charge": 1.38, "iao_charge_in_the_clean_stack": 1.32}, {"atom": "Al203", "bonds_angstrom": {"O250": 1.78, "O268": 1.815, "O260": 1.824, "O237": 1.824}, "bond_angles_degrees": [83.9, 93.8, 109.1, 113.1, 125.1, 136.1], "iao_charge": 1.37, "iao_charge_in_the_clean_stack": 1.33}, {"atom": "O233", "bonds_angstrom": {"Al262": 1.773, "Al209": 1.78, "Al189": 1.885}, "bond_angles_degrees": [98.1, 98.5, 141.3], "iao_charge": -0.9, "iao_charge_in_the_clean_stack": -0.88}], "new_bonds_angstrom": {"Ga142–S286": 2.46, "O153–Al214": 1.93, "O155–Al228": 1.88, "Al174–O177": 1.76, "O177–Al283": 2.06, "O181–Al209": 1.98, "Al200–S286": 2.51, "O206–S286": 1.53, "Al214–O238": 1.83, "Al214–S286": 2.41, "O217–Al276": 1.83}, "broken_bonds_angstrom": {"Al174–O206": 2.96, "O177–Al200": 3.77, "O177–Al255": 3.43, "Al203–O233": 2.7, "O206–Al214": 2.98, "Al228–O278": 2.48, "O237–Al240": 2.63, "O238–Al279": 2.35}, "largest_move_of_a_host_atom_angstrom": {"within 5 Å": 1.77, "beyond": 0.62}, "hirshfeld_spins": {"S286": 0.38, "O206": 0.26}, "hyperfine_couplings_MHz": [{"atom": "Ga142", "isotope": "Ga-69", "isotropic": -121.7, "principal_values": [-143.6, -143.1, -78.4]}, {"atom": "O206", "isotope": "O-17", "isotropic": -24.9, "principal_values": [-124.1, 24.3, 25.2]}, {"atom": "S286", "isotope": "S-33", "isotropic": 8.1, "principal_values": [-40.5, -37.2, 101.9]}, {"atom": "O177", "isotope": "O-17", "isotropic": -12.7, "principal_values": [-23.9, -7.1, -7.0]}], "localised_orbitals": [{"eV": -0.01, "spin": "down", "filling": 0.0, "share_on_the_near_atoms": 0.9, "largest_shares": {"S286": 0.37, "O206": 0.23, "Ga142": 0.07}}], "included_correction_for_periodic_images_eV": 1.02}, {"charge": "+2", "net_spin_moment_mu_B": 0, "atoms": [{"atom": "S286", "bonds_angstrom": {"O206": 1.584, "Ga142": 2.3, "Al214": 2.362, "Al200": 2.369}, "bond_angles_degrees": [89.7, 105.6, 110.1, 112.4, 115.1, 123.7], "iao_charge": 0.45}, {"atom": "Al174", "bonds_angstrom": {"O217": 1.731, "O177": 1.762, "O207": 1.779, "O169": 1.78}, "bond_angles_degrees": [86.7, 97.4, 103.6, 113.5, 125.7, 128.7], "iao_charge": 1.34, "iao_charge_in_the_clean_stack": 1.34}, {"atom": "O206", "bonds_angstrom": {"S286": 1.584, "Al276": 1.822}, "bond_angles_degrees": [123.5], "iao_charge": -0.79, "iao_charge_in_the_clean_stack": -0.89}, {"atom": "O177", "bonds_angstrom": {"Al174": 1.762, "Al214": 1.783, "Al283": 1.944}, "bond_angles_degrees": [95.7, 102.5, 120.2], "iao_charge": -0.91, "iao_charge_in_the_clean_stack": -0.92}, {"atom": "Al200", "bonds_angstrom": {"O162": 1.759, "O278": 1.778, "O161": 1.862, "O232": 1.868, "S286": 2.369}, "iao_charge": 1.22, "iao_charge_in_the_clean_stack": 1.29}, {"atom": "Al255", "bonds_angstrom": {"O246": 1.717, "O175": 1.779, "O185": 1.781, "O232": 1.855}, "bond_angles_degrees": [86.1, 102.6, 104.9, 107.7, 108.0, 136.1], "iao_charge": 1.37, "iao_charge_in_the_clean_stack": 1.32}, {"atom": "Al203", "bonds_angstrom": {"O250": 1.787, "O268": 1.813, "O260": 1.826, "O237": 1.829}, "bond_angles_degrees": [83.9, 93.4, 108.9, 112.1, 124.2, 138.4], "iao_charge": 1.37, "iao_charge_in_the_clean_stack": 1.33}, {"atom": "O233", "bonds_angstrom": {"Al262": 1.773, "Al209": 1.788, "Al189": 1.893}, "bond_angles_degrees": [96.3, 98.3, 140.2], "iao_charge": -0.9, "iao_charge_in_the_clean_stack": -0.88}], "new_bonds_angstrom": {"Ga142–S286": 2.3, "O153–Al214": 1.96, "O155–Al228": 1.96, "Al174–O177": 1.76, "O177–Al283": 1.94, "O181–Al209": 2.03, "Al200–S286": 2.37, "O206–S286": 1.58, "Al214–O238": 1.87, "Al214–S286": 2.36, "O217–Al276": 1.85}, "broken_bonds_angstrom": {"Al174–O206": 2.61, "O177–Al200": 3.73, "O177–Al255": 3.41, "Al203–O233": 2.63, "O206–Al214": 2.84, "O237–Al240": 2.61}, "largest_move_of_a_host_atom_angstrom": {"within 5 Å": 1.57, "beyond": 0.58}, "included_correction_for_periodic_images_eV": 0.44}, {"charge": "+1", "net_spin_moment_mu_B": 1, "atoms": [{"atom": "S286", "bonds_angstrom": {"Ga142": 2.234, "Al200": 2.398}, "bond_angles_degrees": [108.9], "iao_charge": -0.04}], "new_bonds_angstrom": {"Ga142–S286": 2.23, "O155–Al213": 2.05, "Al200–S286": 2.4, "Al214–O238": 1.89}, "largest_move_of_a_host_atom_angstrom": {"within 5 Å": 0.55, "beyond": 0.3}, "hirshfeld_spins": {"S286": 0.57, "O206": 0.14}, "hyperfine_couplings_MHz": [{"atom": "S286", "isotope": "S-33", "isotropic": 15.6, "principal_values": [-53.6, -52.9, 153.3]}, {"atom": "O206", "isotope": "O-17", "isotropic": -64.2, "principal_values": [-114.9, -39.1, -38.5]}, {"atom": "Ga142", "isotope": "Ga-69", "isotropic": -82.4, "principal_values": [-88.6, -87.6, -70.9]}, {"atom": "O162", "isotope": "O-17", "isotropic": -7.8, "principal_values": [-27.8, 2.2, 2.2]}], "localised_orbitals": [{"eV": 0.96, "spin": "down", "filling": 0.0, "share_on_the_near_atoms": 0.92, "largest_shares": {"S286": 0.55, "O206": 0.14}}], "included_correction_for_periodic_images_eV": 0.11}, {"charge": "0", "net_spin_moment_mu_B": 0, "atoms": [{"atom": "S286", "bonds_angstrom": {"Ga142": 2.173, "Al214": 2.34, "Al200": 2.387, "Al276": 2.637}, "bond_angles_degrees": [77.3, 77.5, 106.4, 113.1, 116.6, 139.5], "iao_charge": -0.33}], "new_bonds_angstrom": {"Ga142–S286": 2.17, "O155–Al213": 2.14, "Al200–S286": 2.39, "Al214–O238": 2.01, "Al214–S286": 2.34, "Al276–S286": 2.64}, "largest_move_of_a_host_atom_angstrom": {"within 5 Å": 0.47, "beyond": 0.24}, "included_correction_for_periodic_images_eV": 0.0, "near_atoms_angstrom": {"S286": [0.0, 0.0, 0.0], "Ga142": [0.2, -0.02, -2.16], "Al214": [0.81, -1.87, 1.14], "Al200": [2.08, 0.79, 0.86], "Al276": [-2.21, -1.17, 0.85], "O206": [-0.83, -1.61, 1.96], "O177": [1.88, -0.78, 2.05], "O278": [1.08, 1.86, 2.02], "O154": [-3.07, 0.22, 0.07], "N124": [-1.6, -0.58, -2.64], "O162": [2.06, 2.37, -0.15], "N129": [0.63, 1.8, -2.64], "O156": [1.69, -2.78, -0.17], "O153": [-2.04, -2.56, -0.23], "O161": [3.27, -0.2, -0.22], "O158": [-0.67, 3.25, 0.02], "N128": [1.55, -1.27, -2.69]}}], "higher_forms_with_the_passivant": {"charge +2": {"HSE06": [{"eV_higher": 0.31, "net_spin_moment_mu_B": 0, "new_bonds_angstrom": {"Ga142–S286": 2.34, "O155–Al228": 1.94, "O161–Al214": 1.8, "Al174–O177": 2.03, "O181–Al209": 2.23, "Al200–S286": 2.39, "O206–S286": 1.6, "O212–Al228": 2.0, "Al214–S286": 2.26, "O217–Al276": 1.89}, "broken_bonds_angstrom": {"O161–Al200": 2.34, "O177–Al200": 2.9, "Al203–O233": 2.32, "O206–Al214": 2.99}}], "r²SCAN": [{"eV_higher": 0.19, "net_spin_moment_mu_B": 0, "new_bonds_angstrom": {"Ga142–S286": 2.26, "O155–Al228": 1.99, "Al174–O177": 1.8, "O181–Al209": 2.1, "Al200–S286": 2.41, "O206–S286": 1.69, "Al214–O238": 1.81, "O217–Al276": 1.87}, "broken_bonds_angstrom": {"Al174–O206": 2.95, "O177–Al200": 3.04, "O177–Al255": 2.65, "Al203–O233": 2.37, "O238–Al279": 2.64}}, {"eV_higher": 0.26, "net_spin_moment_mu_B": 0, "new_bonds_angstrom": {"Ga142–S286": 2.33, "O155–Al228": 1.94, "O161–Al214": 1.81, "Al174–O177": 2.05, "O181–Al209": 2.25, "Al200–S286": 2.4, "O206–S286": 1.61, "O212–Al228": 2.02, "Al214–S286": 2.26, "O217–Al276": 1.9}, "broken_bonds_angstrom": {"O177–Al200": 2.89, "O206–Al214": 2.99}}]}, "charge +1": {"r²SCAN": [{"eV_higher": 0.47, "net_spin_moment_mu_B": 1, "new_bonds_angstrom": {"Ga142–S286": 2.22, "O164–Al276": 1.85, "O181–Al209": 2.17, "Al200–S286": 2.44, "Al214–O238": 1.94, "Al214–S286": 2.51, "O267–Al276": 2.15}, "broken_bonds_angstrom": {"O164–Al189": 2.5, "O206–Al276": 3.25, "O238–Al279": 2.38, "O267–Al275": 2.66}}]}, "charge 0": {"HSE06": [{"eV_higher": 0.12, "net_spin_moment_mu_B": 0, "new_bonds_angstrom": {"Ga142–S286": 2.19, "O155–Al228": 2.19, "Al178–O217": 2.03, "Al200–S286": 2.35, "O212–Al228": 2.05, "Al214–O238": 2.01, "Al214–S286": 2.35}, "broken_bonds_angstrom": {"O177–Al200": 2.98, "O212–Al230": 2.46}}], "r²SCAN": [{"eV_higher": 0.11, "net_spin_moment_mu_B": 0, "new_bonds_angstrom": {"Ga142–S286": 2.19, "O155–Al228": 2.17, "Al178–O217": 2.05, "Al200–S286": 2.35, "O212–Al228": 2.06, "Al214–O238": 2.02, "Al214–S286": 2.35}, "broken_bonds_angstrom": {"O177–Al200": 2.98, "O212–Al230": 2.42}}, {"eV_higher": 1.02, "net_spin_moment_mu_B": 0, "new_bonds_angstrom": {"Ga142–S286": 2.18, "O155–Al228": 2.1, "O161–Al214": 1.85, "Al195–O217": 2.11, "Al200–S286": 2.44, "O212–Al228": 2.04, "Al214–S286": 2.24}, "broken_bonds_angstrom": {"O161–Al200": 2.31, "O206–Al214": 3.39, "Al220–O282": 2.35}}]}}, "charges_tried_and_not_held_with_the_passivant": {"r²SCAN": {"+3": "a hole lay in the stack's own filled states, wholly or in part"}}, "run_times": ["r²SCAN relaxation in our DFT code, 17 runs (284 to 285 atoms): 83 to 475 s each on 16 vCPUs (AMD EPYC, Intel Xeon).", "search of the defect's forms with the learned potential PET-MAD, 4 runs (284 to 285 atoms): 140 to 589 s each on 16 vCPUs (AMD EPYC, Intel Xeon).", "r²SCAN single point with a search for lower states in our DFT code, 5 runs (284 to 285 atoms): 141 to 814 s each on 16 vCPUs (AMD EPYC, Intel Xeon).", "r²SCAN rough single points on the proposed forms in our DFT code, 7 runs (284 to 285 atoms): 46 to 300 s each on 16 vCPUs (AMD EPYC, AMD EPYC 9755, Intel Xeon).", "relaxations with a learned potential, and not DFT, 12 runs (284 to 285 atoms): 9 to 18 s each on one shared H100.", "HSE06 relaxation in our DFT code, 3 runs (284 to 285 atoms): 342 to 459 s each on 16 vCPUs (AMD EPYC, Intel Xeon).", "HSE06 single point with a search for lower states in our DFT code (285 atoms): 611 s on 32 vCPUs (AMD EPYC).", "HSE06 relaxation in our DFT code (284 atoms): 894 s on 32 vCPUs (Intel Xeon).", "HSE06 single point with a search for lower states in our DFT code, 3 runs (284 atoms): 35 to 58 s each on one H200.", "r²SCAN relaxation in our DFT code, 37 runs (285 atoms): 12 to 37 s each on one H100.", "r²SCAN single point with a search for lower states in our DFT code, 3 runs (285 atoms): 14 to 20 s each on one H100.", "HSE06 relaxation in our DFT code, 10 runs (285 atoms): 16 to 80 s each on one H100.", "HSE06 single point with a search for lower states in our DFT code, 7 runs (285 atoms): 39 to 67 s each on one H100.", "HISS single point with a search for lower states in our DFT code, 3 runs (284 atoms): 52 to 85 s each on one H200.", "HISS single point with a search for lower states in our DFT code (285 atoms): 607 s on 32 vCPUs (AMD EPYC).", "TASK single point with a search for lower states in our DFT code, 4 runs (284 to 285 atoms): 130 to 460 s each on 16 vCPUs (AMD EPYC, Intel Xeon).", "HISS single point with a search for lower states in our DFT code, 7 runs (285 atoms): 55 to 84 s each on one H100.", "TASK single point with a search for lower states in our DFT code, 7 runs (285 atoms): 13 to 25 s each on one H100."]}